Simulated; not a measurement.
{"formula": "CsK2OCl", "space_group": "P4/mmm", "property": "spin–orbit splittings at the band edges", "method": {"name": "r²SCAN with spin–orbit coupling", "program": "dft", "known_error": "In our tests on 11 semiconductors with no atom heavier than tellurium, r²SCAN's split-off energies were typically 5% under the measured ones (in Carrier and Wei, arXiv:cond-mat/0403409), while its gaps are usually too narrow, and its spin splittings have had only one test against measurement (Sakano et al., arXiv:1205.3005)."}, "notes": ["The bands, and so the gap, were made self-consistent with spin–orbit coupling, with no atom moved.", "The crystal has an inversion, which with time reversal keeps every level twofold, so no band's spins are split."], "caution": "The crystal's structure or ground state is in some doubt; see the notes after the results.", "structure": {"cell": {"a": 5.139, "c": 5.696}, "sites": [["Cs", "1a", 0, 0, 0], ["K", "2e", 0, 0.5, 0.5], ["O", "1b", 0, 0, 0.5], ["Cl", "1c", 0.5, 0.5, 0]], "relaxed_in": "r²SCAN+rVV10", "starting_structure": "a calculated one from the Alexandria database"}, "values": {"r²SCAN_gap_without_the_coupling_eV": 0.94, "r²SCAN_gap_with_the_coupling_eV": 0.94, "valence_top_at": "Γ", "conduction_bottom_at": "Γ", "valence_spin_splitting_meV": 0, "valence_spin_splitting_coefficient_α_eV_Å": 0, "conduction_spin_splitting_meV": 0, "conduction_spin_splitting_coefficient_α_eV_Å": 0}, "ground_state": {"method": "r²SCAN+rVV10", "program": "dft", "energy_above_hull_meV_per_atom": 90, "magnetic_order": "none"}, "notes_on_the_results": {"notes": ["Without the coupling, neither edge is a threefold level that lies clear of the other bands, so no split-off energy is given.", "The remaining notes are on the crystal's structure and ground state.", "At its size, the gap in r²SCAN+rVV10 is typically 20 to 40% too narrow, by our tests, and can be under half the real one."]}, "run_times": {"this_property": ["r²SCAN single point, 2 runs (5 atoms): 8 s (64 k-points) and 12 s (250 k-points) on 4 vCPUs (Intel Xeon).", "r²SCAN single point with band energies, 2 runs (5 atoms, 150 k-points): 8 s (bands at 3 k-points) and 11 s (bands at 98 k-points) on 4 vCPUs (Intel Xeon).", "r²SCAN+SOC single point with band energies (5 atoms, 96 k-points, with a search for the band edges over many further k-points): 6 s on 16 vCPUs (AMD EPYC).", "Together these used 4.2 vCPU-minutes."]}}